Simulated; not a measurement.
{"formula": "Zr10VBi5", "space_group": "I422", "property": "magnetic moments under pressure", "method": {"name": "r²SCAN, from cells of slightly less and more volume with the shape and atoms relaxed, at 0 K", "program": "dft", "known_error": "In our tests of r²SCAN on three strongly magnetic metals, the net moment's fall with pressure was within 12% of the measured one in two of them, but three times too small in YFe₂, and in 29 crystals whose d ln m/d ln V was 1 or more, another meta-GGA found no magnetic order in half, and typically differed by a factor of two in the rest."}, "notes": ["The values leave out spin–orbit coupling.", "The remaining notes are on the crystal's structure and ground state.", "r²SCAN can give a metal moments that are too large, or that the real one lacks, and can choose the wrong order."], "structure": {"cell": {"a": 11.389, "c": 5.672}, "sites": [["Zr", "4c", 0, 0.5, 0], ["Zr", "16k", 0.0759, 0.2165, 0.2363], ["V", "2a", 0, 0, 0], ["Bi", "2b", 0, 0, 0.5], ["Bi", "8j", 0.1639, 0.6639, 0.25]], "relaxed_in": "r²SCAN", "starting_structure": "a calculated one, made by putting other elements into a structure from the Materials Project or the Crystallography Open Database and relaxing it with the learned potential PET-OMat"}, "values": {"log_moment_slope_with_log_volume": 2.26, "hydrostatic_bulk_modulus_GPa": 104}, "ground_state": {"method": "r²SCAN", "program": "dft", "energy_above_hull_meV_per_atom": 0, "magnetic_order": "antiferromagnetic"}, "notes_on_the_results": {"notes": ["With 2% less and more volume (steps of 0.02 in ln V), and the shape and atoms relaxed, in the same magnetic order, the pressure changes by +2.17 and −1.99 GPa, which is a bulk modulus of 104 GPa. Each 1% of volume changes a by 0.29% and c by 0.42%.", "The integral of the spin density's size, which is 0.25 μB per atom, changes by −4.41% when squeezed and by +4.63% when stretched, so d ln m/d ln V is 2.26."]}, "run_times": {"this_property": ["r²SCAN relaxation in a fixed cell, 7 runs (32 atoms, 144 k-points, spin-polarised): from 2.0 min (1 step) to 14 min (4 steps) on 16 vCPUs, summing to 69 min."]}}